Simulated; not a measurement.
{"formula": "Ca4AsNSe", "space_group": "I4mm", "property": "Bader charges", "method": {"name": "r²SCAN, with Bader's analysis of the density", "program": "our DFT code", "known_error": "In our tests on over 100 crystals, our DFT code's and VASP's mean charges of an element differed by 0.01 e in the median, and by about 0.3 e at most, in perchlorates, where our DFT code's match a calculation with all the electrons."}, "notes": ["Sites are numbered by element in the order of the structure's list, and are given only where an element's atoms differ by 0.05 e or more.", "A Bader charge is not an oxidation state: in a salt it's usually smaller, and in an alloy it also counts how the atoms share the space.", "Our own script averages the atoms' charges, and gives any maximum of the density on a bond between two like atoms of a non-metal or metalloid to those atoms.", "The remaining notes are on the crystal's structure and ground state.", "The gap in r²SCAN is typically 20 to 30% too narrow, by our tests."], "values": {"mean_charges_e": {"Ca": 1.43, "As": -2.11, "N": -2.02, "Se": -1.58}, "charges_of_unlike_sites_e": {"Ca1": 1.45, "Ca2": 1.47, "Ca3": 1.39}, "mean_basin_volumes_Å3": {"Ca": 14.2, "As": 45.5, "N": 18.2, "Se": 42.1}}, "structure": {"cell": {"a": 4.637, "c": 15.121}, "sites": [["Ca", "2a", 0, 0, 0], ["Ca", "2a", 0, 0, 0.3279], ["Ca", "4b", 0, 0.5, 0.1597], ["As", "2a", 0, 0, 0.5237], ["N", "2a", 0, 0, 0.1725], ["Se", "2a", 0, 0, 0.8047]], "relaxed_in": "r²SCAN", "starting_structure": "a calculated one from the Alexandria database"}, "ground_state": {"method": "r²SCAN", "program": "our DFT code", "energy_above_hull_meV_per_atom": 34, "magnetic_order": "none"}, "run_times": {"this_property": ["Our DFT code, r²SCAN single point with Bader charges (7 atoms, 243 k-points): 12 s on 4 vCPUs (AMD EPYC)."]}}